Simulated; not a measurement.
{"formula": "Ca3Ni7B2", "space_group": "R-3m", "property": "orbital make-up of the electronic states", "method": {"name": "r²SCAN, with Löwdin's projections of the states", "program": "our DFT code", "known_error": "In our tests on 61 crystals, our DFT code and VASP agreed within 0.05 eV on a centre and 1 point on a share nine times in ten, but another choice of orbitals often changes a share by 10 to 60% of itself, and typically moves a centre by 0.1 eV, or by 0.3 for an early metal's d and 0.7 for a metal's p."}, "notes": ["Our DFT code projects the states on free atoms' orbitals, made orthogonal by Löwdin's method, and our own script averages over energy, so counts and shares are approximate.", "A shell's centre is the mean energy of the middle 80% of its filled states, over all its element's atoms, and its marks are the means around their 10% and 90% points. Its count includes its share of the bonds, so a formally empty shell has one too.", "Energies are from the Fermi level, and states are counted down to −12 eV, or −17 for B 2p. A shell may have gaps between its marks, so its centre is a mean and needn't be a level. Weight in a distant band can pull a mark far out, and the centre too.", "Densities of states are of both spins, and are converged to about 5%, except beside narrow peaks and in dips. Those at the Fermi level are averaged over about 0.1 eV, so beside a steep edge they take in its tail.", "The rest of the states lies in shells that aren't named, such as most elements' outer s, or in no orbital, as between the atoms. Most metals' empty p shells aren't projected on, so their neighbours' counts and shares take in part of that weight.", "The empty d shell of Ca is projected on for the shares, and not for the counts.", "The d shell of Ca is wide enough to take in part of the neighbours' states, so its weight at the Fermi level can be too high."], "values": {"filled_shells": {"Ni 3d": {"electrons_per_atom": 8.9, "centre_eV": -1.98, "lower_mark_eV": -3.6, "upper_mark_eV": -0.9}, "B 2p": {"electrons_per_atom": 2.8, "centre_eV": -4.29, "lower_mark_eV": -6.1, "upper_mark_eV": -1.3}}, "states_at_the_fermi_level_per_eV_per_atom": 0.21, "mean_states_per_eV_per_atom_in_ranges_from_the_fermi_level": {"−1.5 to 0 eV": 1.33, "−0.3 to 0 eV": 0.26, "0 to 0.3 eV": 0.29, "0 to 1.5 eV": 0.43}, "shares_at_the_fermi_level_percent": {"Ni 3d": 48, "Ca 3d": 16, "B 2p": 14, "the rest": 22}, "states_at_the_fermi_level_per_eV_per_atom_of_its_element": {"Ca 3d": 0.13, "Ni 3d": 0.17, "B 2p": 0.18}}, "structure": {"cell": {"a": 5.101, "c": 21.094}, "sites": [["Ca", "3a", 0, 0, 0], ["Ca", "6c", 0, 0, 0.1451], ["Ni", "3b", 0, 0, 0.5], ["Ni", "18h", 0.1624, 0.8376, 0.3979], ["B", "6c", 0, 0, 0.3304]], "relaxed_in": "r²SCAN", "starting_structure": "a measured one from the Crystallography Open Database"}, "ground_state": {"method": "r²SCAN", "program": "our DFT code", "energy_above_hull_meV_per_atom": 0, "magnetic_order": "none"}, "notes_on_the_results": {"notes": ["Within 1.5 eV of the Fermi level the density of states, per eV and atom and averaged over about 0.1 eV, is highest (2.49) at −1.40 eV. It stays above half of that from −2.88 to −0.73 eV. Within 1.5 eV of the Fermi level it is lowest (0.19) at −0.05 eV."]}, "run_times": {"this_property": ["Our DFT code, r²SCAN single point with density of states, 2 runs (12 atoms, 8×8×8 k-mesh, 15×15×15 k-mesh for the density of states): 25 to 27 s each on 16 vCPUs (AMD EPYC).", "Of these, the runs added for the analysis of the shells (methods run: r²SCAN) used 7.2 vCPU-minutes.", "Of these, the runs added for the analysis of the Fermi level (methods run: r²SCAN) used 6.7 vCPU-minutes.", "A calculation may also rest on runs that weren't added for it."]}}